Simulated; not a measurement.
{"formula": "Rb2ZrBr4Cl2", "space_group": "I4/mmm", "property": "effective masses", "method": {"name": "r²SCAN+rVV10 without spin–orbit coupling or phonons, as the bare bands' conductivity masses, averaged over each edge's carriers at 300 K", "program": "The DFT code and BoltzTraP2 26.3.1", "known_error": "In our tests against HSE06 with spin–orbit coupling, r²SCAN's mean masses were 8% off for the electrons of 12 semiconductors and 13% off for the holes of nine, which were mostly too light."}, "notes": ["A carrier's mass is the harmonic mean over directions.", "The distance to the next band is the least at one k-point, among the states within 0.1 eV of the edge.", "Values are capped at 50 mₑ. A heavier mass is only rough, and the interpolation's noise can make it far too light.", "The remaining notes are on the crystal's structure and ground state.", "The gap of a halide in r²SCAN+rVV10 is typically 25 to 35% too narrow, by our tests."], "structure": {"cell": {"a": 7.468, "c": 10.175}, "sites": [["Rb", "4d", 0, 0.5, 0.25], ["Zr", "2a", 0, 0, 0], ["Br", "8h", 0.2493, 0.2493, 0], ["Cl", "4e", 0, 0, 0.2412]], "relaxed_in": "r²SCAN+rVV10", "starting_structure": "a calculated one, made by putting other elements into a structure from the Materials Project or the Crystallography Open Database and relaxing it with the learned potential PET-OMat"}, "values": {"electron_mass_mₑ": 1.7, "electron_masses_by_direction_mₑ": {"in the ab plane": 1.1, "along c": "over 50"}, "electron_density_of_states_mass_mₑ": 4.1, "effective_density_of_conduction_states_at_300_K_per_cm3": 2.1e+20, "conduction_bottom_at": "Γ", "distance_to_the_next_conduction_band_eV": 0.08, "hole_mass_mₑ": 1.2, "hole_masses_by_direction_mₑ": {"in the ab plane": 0.83, "along c": "over 50"}, "hole_density_of_states_mass_mₑ": 2.5, "effective_density_of_valence_states_at_300_K_per_cm3": 1e+20, "valence_top_at": "Γ", "distance_to_the_next_valence_band_eV": 0.21}, "ground_state": {"method": "r²SCAN+rVV10", "program": "dft", "energy_above_hull_meV_per_atom": 2, "magnetic_order": "none"}, "notes_on_the_results": {"notes": ["Electrons, whose edge lies at Γ: 1.10 mₑ in the ab plane and over 310 along c, with a harmonic mean of 1.65. Their density-of-states mass, with all bands and valleys, is 4.10 mₑ. At the edge's own wavevector, the next band lies 0.16 eV higher. Among the states within 0.1 eV of the edge, that vertical distance falls to about 0.08 eV.", "Holes, whose edge lies at Γ: 0.83 mₑ in the ab plane and 73 along c, with a harmonic mean of 1.24. Their density-of-states mass, with all bands and valleys, is 2.51 mₑ. At the edge's own wavevector, the next band lies 0.30 eV lower. Among the states within 0.1 eV of the edge, that vertical distance falls to about 0.21 eV.", "The remaining notes are on the crystal's structure and ground state.", "The crystal's relaxation began in space group I4/m with 9 atoms in the primitive cell, and ended within 0.03 Å of the higher symmetry of space group I4/mmm."]}, "run_times": {"this_property": ["r²SCAN+rVV10 single point with band energies, 2 runs (9 atoms, 45 k-points): 7 s (bands at 1 k-point) and 13 s (bands at 27 k-points) on 4 vCPUs (Intel Xeon).", "r²SCAN+rVV10 single point with band energies, 4 runs (9 atoms, 45 k-points): from 5 s (bands at 144 k-points) to 7 s (bands at 320 k-points) on 16 vCPUs (AMD EPYC), summing to 24 s.", "BoltzTraP2, band interpolation and Boltzmann transport (9 atoms, 8 bands, 398 irreducible k-points): 5 s on 4 vCPUs (AMD EPYC).", "Together these used 8.1 vCPU-minutes."]}}